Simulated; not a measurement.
{"formula": "SrRuO3", "space_group": "Cm", "property": "magnetic ground state among collinear orders", "method": {"name": "r²SCAN", "program": "dft", "known_error": "On insulators without a U in our tests, it told rightly whether a magnet has a net moment or is an antiferromagnet in 124 of 135, missed measured ordered moments by 0.4 μB on average, and gave an order to 9 of 22 that really have none. Its competing phases and elements may have used one too. Put on one zero, their energies agreed within 0.13 meV per atom in nine of ten, but about one magnetic run in fifty ended in another state."}, "notes": ["The moments are spins alone, and a site's is that within a sphere whose radius is about 0.4 of its atom's shortest bond. That holds only a third to three quarters of a 4d or 5d ion's spin.", "A label such as Ru2 counts that element's sites, in the structure's order."], "caution": "Some of these results are doubtful; see the notes after them.", "values": {"magnetic_order": "antiferromagnetic", "kind_of_order_is_decided_in_this_method": true, "net_moment_μB_per_formula_unit": 0.0, "site_moments_μB": {"Ru2": [0.62, -0.62], "Ru1": [0.86, -0.86], "Ru3": [0.91, -0.91], "O2": [0.08, -0.08], "O6": [0.17, -0.17], "O4": [0.11, -0.11], "O5": [0.05, -0.05], "O3": [0.08, -0.08], "O1": [0.06, -0.06]}, "list_of_orders_from_another_structure_or_filling": [{"order": "parallel spins", "energy_meV_per_magnetic_atom": 0}, {"order": "the ground state's order (spins opposed in half of the Ru–Ru pairs at 2.47 Å and 1/3 at 3.89 Å)", "energy_meV_per_magnetic_atom": 14.0}, {"order": "spins opposed in none of the Ru–Ru pairs at 2.47 Å and 1/6 at 3.89 Å", "energy_meV_per_magnetic_atom": 15.3}, {"order": "spins opposed in none of the Ru–Ru pairs at 2.47 Å and 1/3 at 3.89 Å (0.3 to 0.8 μB on Ru)", "energy_meV_per_magnetic_atom": 19.7}, {"order": "spins opposed in all of the Ru–Ru pairs at 3.89 Å (0.9 μB on only 2/3 of the Ru)", "energy_meV_per_magnetic_atom": 24}]}, "measured": ["Measured on SrRuO3 (orthorhombic): saturation moment per atom 0.28 μB (low temperature).", "Measured on SrRuO3 (perovskite): saturation moment per atom 0.32 μB (approximate, ground state).", "Measured on SrRuO3 (GdFeO3-type orthorhombic perovskite, Pnma): saturation moment per atom 0.32 μB (approximate)."], "structure": {"cell": {"a": 9.698, "b": 5.607, "c": 7.668, "beta": 113.41}, "sites": [["Sr", "2a", 0, 0, 0], ["Sr", "2a", 0.1979, 0, 0.6389], ["Sr", "2a", 0.42, 0, 0.2804], ["Ru", "2a", 0.5797, 0, 0.7977], ["Ru", "2a", 0.7222, 0, 0.1471], ["Ru", "2a", 0.8164, 0, 0.4994], ["O", "2a", 0.5025, 0, 0.004], ["O", "2a", 0.6497, 0, 0.5942], ["O", "2a", 0.9411, 0, 0.3426], ["O", "4b", 0.1999, 0.2475, 0.3148], ["O", "4b", 0.2358, 0.2629, 0.9587], ["O", "4b", 0.4316, 0.2573, 0.6811]], "relaxed_in": "r²SCAN", "starting_structure": "a calculated one from the Open Quantum Materials Database"}, "ground_state": {"method": "r²SCAN", "program": "dft", "energy_above_hull_meV_per_atom": 51}, "notes_on_the_results": {"notes": ["By their coarse meshes of k-points, the list's energies can be several meV off.", "The runs in the list of orders had another structure, spin state or filling of the orbitals than the ground state, so their energies don't measure the coupling of its spins.", "In a separate calculation of its elastic constants at 0 K, a strain lowered the structure's energy, so it came out mechanically unstable. These values are for it undistorted.", "The crystal's relaxation began in space group R-3m with 15 atoms in the primitive cell, and didn't keep that symmetry.", "The crystal lies 51 meV per atom above another structure of this formula, one from the Materials Project in space group Pnma.", "Spins are opposed in all of the Ru1–Ru2 pairs at 2.48 Å and in none of the Ru2–Ru3 pairs at 2.48 Å. The spins form (1 0 −1) layers 1.6 to 1.9 Å apart, two up and two down. The pairs that O bridges at over 140° are Ru–O–Ru at 3.83 Å (152°), all opposed; and Ru–O–Ru at 3.87 Å (160°), all parallel.", "This is the lowest state found from 13 collinear starts. The list's distances and energies, per Ru, are from rougher runs with fewer k-points, on the structure to which parallel spins first relaxed. With the two compared states relaxed and with the full k-points, this state lies 5.9 meV per Ru below parallel spins. The list leaves out further states, from +23 up.", "This order ends lower than in the list, after a relaxation that strains the crystal by up to 2.0% and shifts atoms by up to 0.52 Å.", "Parallel spins gain 82 meV per Ru by a distortion that changes the crystal's symmetry, to which an opposed order led, and the comparison allows for that.", "Without a U, the gap in r²SCAN of a compound with moments on an open d shell can be several times too narrow.", "The ground state leaves out spin–orbit coupling, which is strong on Ru, and can change or remove the moments, and with them the order and any gap."]}}